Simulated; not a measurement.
{"series": "recombinative desorption, as the reaction changes (crystal: GaN; face: (10-10); cover of the other sites: none; site: two bonded surface atoms; a guest atom: with one Al atom in the nearest like top site that isn't bonded to the site)", "what_changes": "the reaction", "about": "These values are gathered from the members' own records, and the series may have further members that aren't given here. A pair of members is compared in the methods that have both. The methods disagree on it if two put it in opposite orders, each by more than any stated margin, and it's otherwise too close to tell if one is within that margin. Signs are counted likewise. A percentage is null where the mean size is within the margin. Agreement between methods doesn't show that they're right.", "quantities": [{"quantity": "the barrier from the lowest earlier minimum on the surface to the saddle, in eV", "methods_and_checks": ["Plane-wave PAW DFT on slabs in the DFT code, with no zero-point terms. A learned potential proposed the structures, r²SCAN+rVV10 converged them, and any other method is a single point on those. This sort of step missed our check against measurements. Against 6 measured barriers to the desorption of H₂ from Si, Ge and diamond, and of HCl and HBr from Ge, with zero-point terms added and the lowest of our mechanisms for each, r²SCAN+rVV10 was off by 0.33 eV on average (15% of their mean size), and too high in 4. On the same structures the error was 0.34 eV (15%) in HSE06-D3(BJ), 0.43 eV (19%) in rev-vdW-DF2, 0.49 eV (21%) in RPBE. Of 8 differences over 0.3 eV between those cases, r²SCAN+rVV10 had the right sign in 8, and was off by 0.63 eV (39%) on average. Most of the references rest on desorption peaks with an assumed prefactor, and are uncertain by about 15%. The largest misses, on diamond, are each for one mechanism. RPBE has no dispersion term, so can put a state that dispersion binds, as it does a large adsorbed molecule, far too high. The methods' agreement is therefore also counted without it."], "members": [{"member": "CH₃* + H* → CH₄(g), at two bonded surface atoms (Ga–CH₃ and N–H)", "r²SCAN+rVV10": 2.4, "HSE06-D3(BJ)": 2.46, "rev-vdW-DF2": 2.34, "RPBE": 2.36, "ωB97M-V": 2.61}, {"member": "H* + H* → H₂(g), at two bonded surface atoms (Ga–H and N–H)", "r²SCAN+rVV10": 2.48, "HSE06-D3(BJ)": 2.53, "rev-vdW-DF2": 2.4, "RPBE": 2.41, "ωB97M-V": 2.69}], "agreement": {"margin": 0.03, "all methods but RPBE": {"on_each_member's_sign": {"agree": 2, "disagree": 0}, "on_each_pair's_order": {"agree": 1, "disagree": 0}}, "all methods": {"on_each_member's_sign": {"agree": 2, "disagree": 0}, "on_each_pair's_order": {"agree": 1, "disagree": 0}}, "HSE06-D3(BJ) against r²SCAN+rVV10": {"on_each_member's_sign": {"agree": 2, "disagree": 0}, "on_each_pair's_order": {"agree": 1, "disagree": 0}, "mean_difference": 0.055, "mean_absolute_difference_as_percent_of_the_mean_size": 2.3, "mean_absolute_difference_in_changes_between_members_as_percent_of_their_mean_size": 12.5}, "rev-vdW-DF2 against r²SCAN+rVV10": {"on_each_member's_sign": {"agree": 2, "disagree": 0}, "on_each_pair's_order": {"agree": 1, "disagree": 0}, "mean_difference": -0.07, "mean_absolute_difference_as_percent_of_the_mean_size": 2.9, "mean_absolute_difference_in_changes_between_members_as_percent_of_their_mean_size": 25.0}, "ωB97M-V against r²SCAN+rVV10": {"on_each_member's_sign": {"agree": 2, "disagree": 0}, "on_each_pair's_order": {"agree": 1, "disagree": 0}, "mean_difference": 0.21, "mean_absolute_difference_as_percent_of_the_mean_size": 8.6, "mean_absolute_difference_in_changes_between_members_as_percent_of_their_mean_size": 0.0}, "RPBE against r²SCAN+rVV10": {"on_each_member's_sign": {"agree": 2, "disagree": 0}, "on_each_pair's_order": {"agree": 1, "disagree": 0}, "mean_difference": -0.055, "mean_absolute_difference_as_percent_of_the_mean_size": 2.3, "mean_absolute_difference_in_changes_between_members_as_percent_of_their_mean_size": 37.5}}}, {"quantity": "the largest rise on the whole way from the reactants to the products, any desorption included, in eV", "methods_and_checks": ["Plane-wave PAW DFT on slabs in the DFT code, with no zero-point terms. A learned potential proposed the structures, r²SCAN+rVV10 converged them, and any other method is a single point on those. This sort of step missed our check against measurements. Against 6 measured barriers to the desorption of H₂ from Si, Ge and diamond, and of HCl and HBr from Ge, with zero-point terms added and the lowest of our mechanisms for each, r²SCAN+rVV10 was off by 0.33 eV on average (15% of their mean size), and too high in 4. On the same structures the error was 0.34 eV (15%) in HSE06-D3(BJ), 0.43 eV (19%) in rev-vdW-DF2, 0.49 eV (21%) in RPBE. Of 8 differences over 0.3 eV between those cases, r²SCAN+rVV10 had the right sign in 8, and was off by 0.63 eV (39%) on average. Most of the references rest on desorption peaks with an assumed prefactor, and are uncertain by about 15%. The largest misses, on diamond, are each for one mechanism. RPBE has no dispersion term, so can put a state that dispersion binds, as it does a large adsorbed molecule, far too high. The methods' agreement is therefore also counted without it."], "members": [{"member": "CH₃* + H* → CH₄(g), at two bonded surface atoms (Ga–CH₃ and N–H)", "r²SCAN+rVV10": 2.4, "HSE06-D3(BJ)": 2.46, "rev-vdW-DF2": 2.34, "RPBE": 2.36, "ωB97M-V": 2.61}, {"member": "H* + H* → H₂(g), at two bonded surface atoms (Ga–H and N–H)", "r²SCAN+rVV10": 2.48, "HSE06-D3(BJ)": 2.53, "rev-vdW-DF2": 2.4, "RPBE": 2.41, "ωB97M-V": 2.69}], "agreement": {"margin": 0.03, "all methods but RPBE": {"on_each_member's_sign": {"agree": 2, "disagree": 0}, "on_each_pair's_order": {"agree": 1, "disagree": 0}}, "all methods": {"on_each_member's_sign": {"agree": 2, "disagree": 0}, "on_each_pair's_order": {"agree": 1, "disagree": 0}}, "HSE06-D3(BJ) against r²SCAN+rVV10": {"on_each_member's_sign": {"agree": 2, "disagree": 0}, "on_each_pair's_order": {"agree": 1, "disagree": 0}, "mean_difference": 0.055, "mean_absolute_difference_as_percent_of_the_mean_size": 2.3, "mean_absolute_difference_in_changes_between_members_as_percent_of_their_mean_size": 12.5}, "rev-vdW-DF2 against r²SCAN+rVV10": {"on_each_member's_sign": {"agree": 2, "disagree": 0}, "on_each_pair's_order": {"agree": 1, "disagree": 0}, "mean_difference": -0.07, "mean_absolute_difference_as_percent_of_the_mean_size": 2.9, "mean_absolute_difference_in_changes_between_members_as_percent_of_their_mean_size": 25.0}, "ωB97M-V against r²SCAN+rVV10": {"on_each_member's_sign": {"agree": 2, "disagree": 0}, "on_each_pair's_order": {"agree": 1, "disagree": 0}, "mean_difference": 0.21, "mean_absolute_difference_as_percent_of_the_mean_size": 8.6, "mean_absolute_difference_in_changes_between_members_as_percent_of_their_mean_size": 0.0}, "RPBE against r²SCAN+rVV10": {"on_each_member's_sign": {"agree": 2, "disagree": 0}, "on_each_pair's_order": {"agree": 1, "disagree": 0}, "mean_difference": -0.055, "mean_absolute_difference_as_percent_of_the_mean_size": 2.3, "mean_absolute_difference_in_changes_between_members_as_percent_of_their_mean_size": 37.5}}}, {"quantity": "the reaction energy, in eV", "methods_and_checks": ["Plane-wave PAW DFT on slabs in the DFT code, with no zero-point terms. A learned potential proposed the structures, r²SCAN+rVV10 converged them, and any other method is a single point on those. This sort of step missed our check against measurements. Against 6 measured barriers to the desorption of H₂ from Si, Ge and diamond, and of HCl and HBr from Ge, with zero-point terms added and the lowest of our mechanisms for each, r²SCAN+rVV10 was off by 0.33 eV on average (15% of their mean size), and too high in 4. On the same structures the error was 0.34 eV (15%) in HSE06-D3(BJ), 0.43 eV (19%) in rev-vdW-DF2, 0.49 eV (21%) in RPBE. Of 8 differences over 0.3 eV between those cases, r²SCAN+rVV10 had the right sign in 8, and was off by 0.63 eV (39%) on average. Most of the references rest on desorption peaks with an assumed prefactor, and are uncertain by about 15%. The largest misses, on diamond, are each for one mechanism. RPBE has no dispersion term, so can put a state that dispersion binds, as it does a large adsorbed molecule, far too high. The methods' agreement is therefore also counted without it."], "members": [{"member": "CH₃* + H* → CH₄(g), at two bonded surface atoms (Ga–CH₃ and N–H)", "r²SCAN+rVV10": 1.66, "HSE06-D3(BJ)": 1.75, "rev-vdW-DF2": 1.5, "RPBE": 1.11, "ωB97M-V": 1.75}, {"member": "H* + H* → H₂(g), at two bonded surface atoms (Ga–H and N–H)", "r²SCAN+rVV10": 1.94, "HSE06-D3(BJ)": 2.03, "rev-vdW-DF2": 1.75, "RPBE": 1.58, "ωB97M-V": 2.03}], "agreement": {"margin": 0.03, "all methods but RPBE": {"on_each_member's_sign": {"agree": 2, "disagree": 0}, "on_each_pair's_order": {"agree": 1, "disagree": 0}}, "all methods": {"on_each_member's_sign": {"agree": 2, "disagree": 0}, "on_each_pair's_order": {"agree": 1, "disagree": 0}}, "HSE06-D3(BJ) against r²SCAN+rVV10": {"on_each_member's_sign": {"agree": 2, "disagree": 0}, "on_each_pair's_order": {"agree": 1, "disagree": 0}, "mean_difference": 0.09, "mean_absolute_difference_as_percent_of_the_mean_size": 5.0, "mean_absolute_difference_in_changes_between_members_as_percent_of_their_mean_size": 0.0}, "rev-vdW-DF2 against r²SCAN+rVV10": {"on_each_member's_sign": {"agree": 2, "disagree": 0}, "on_each_pair's_order": {"agree": 1, "disagree": 0}, "mean_difference": -0.175, "mean_absolute_difference_as_percent_of_the_mean_size": 9.7, "mean_absolute_difference_in_changes_between_members_as_percent_of_their_mean_size": 10.7}, "ωB97M-V against r²SCAN+rVV10": {"on_each_member's_sign": {"agree": 2, "disagree": 0}, "on_each_pair's_order": {"agree": 1, "disagree": 0}, "mean_difference": 0.09, "mean_absolute_difference_as_percent_of_the_mean_size": 5.0, "mean_absolute_difference_in_changes_between_members_as_percent_of_their_mean_size": 0.0}, "RPBE against r²SCAN+rVV10": {"on_each_member's_sign": {"agree": 2, "disagree": 0}, "on_each_pair's_order": {"agree": 1, "disagree": 0}, "mean_difference": -0.455, "mean_absolute_difference_as_percent_of_the_mean_size": 25.3, "mean_absolute_difference_in_changes_between_members_as_percent_of_their_mean_size": 67.9}}}]}